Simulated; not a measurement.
{"formula": "Hf2Pt9Bi", "space_group": "P4/mmm", "property": "optical response and colour of a metal", "method": {"name": "r²SCAN", "program": "dft", "known_error": "In our tests on 21 metals, its reflectance near 633 nm missed the measured one by 4 percentage points in the median, but by 19 to 28 in copper, TiN and AuAl₂, and in an earlier test by 38 in VN."}, "notes": ["The spectrum is that of independent particles, without local fields or spin–orbit coupling. The free electrons' damping isn't calculated, but taken as 0.1 eV. The transitions between bands are smeared by 0.1 eV, and their lifetimes, which would smooth peaks and dips, are left out.", "A reflectance is a flat surface's at normal incidence, and the colour is that of its mirror reflection in daylight. They and ε are means over polarisations. The film is free-standing and has that mean ε, and the sunlight is AM1.5G. The sphere is far smaller than the wavelength, and a value for a range is a mean over photon energy.", "The lowest plasmon is taken as the first energy at which ε₁ rises through zero with an ε₂ under 2, or under 5 if that zero is sharp. The strongest peak of energy loss can lie far higher. Over 8 eV ε₁ often grazes zero, so the plasmon can be many eV wide, and another zero could have counted. Its energy hasn't been tested against measurement."], "structure": {"cell": {"a": 4.042, "c": 12.223}, "sites": [["Hf", "2g", 0, 0, 0.3373], ["Pt", "1c", 0.5, 0.5, 0], ["Pt", "2e", 0, 0.5, 0.5], ["Pt", "2h", 0.5, 0.5, 0.3378], ["Pt", "4i", 0, 0.5, 0.1797], ["Bi", "1a", 0, 0, 0]], "relaxed_in": "r²SCAN", "starting_structure": "a calculated one from the Alexandria database"}, "values": {"unscreened_plasma_energy_of_free_electrons_eV": 2.28, "least_unscreened_plasma_energy_over_polarisations_eV": 1.62, "polarisation_of_plasmon_and_onset": "across c", "lowest_plasmon_eV": 12.97, "interband_onset_eV": null, "reflectance_percent": {"450 nm": 58, "550 nm": 57, "633 nm": 58, "650 nm": 57}, "permittivity_at_633_nm": {"ε1": 16, "ε2": 34}, "interband_ε2": {"0.5 eV": 18, "0.75 eV": 19, "1 eV": 26, "1.25 eV": 32, "1.5 eV": 29, "2 eV": 34, "3 eV": 27, "5 eV": 9.7}, "colour_CIELAB": {"L*": 80, "a*": 1, "b*": -1, "C*": 1}, "sunlight_absorbed_by_an_opaque_piece_percent": 43, "daylight_through_a_10_nm_film_percent": 13, "width_of_hyperbolic_range_eV": 0.0, "absorption_of_a_small_sphere_in_water_um2_per_um3": {"400 to 700 nm": 7.7, "700 to 1350 nm": 2.5}, "mean_interband_ε2_from_800_to_2500_nm": 25}, "ground_state": {"method": "r²SCAN", "program": "dft", "energy_above_hull_meV_per_atom": 68, "magnetic_order": "none"}, "notes_on_the_results": {"notes": ["The free electrons' plasma energy is 2.28 eV (2.5 across c and 1.6 along c). The plasmon is given for light polarised across c, where the crystal conducts best. That polarisation's ε₁ first rises through zero at 0.43 eV, but with an ε₂ of 29 that is too damped to count as a plasmon. The lowest zero that is sharp, or has little loss, is the plasmon at 12.97 eV.", "Up to 8 eV, the mean ε₂ of the transitions between bands has a local peak of 33 at 1.9 eV. For light polarised across c, the ε₂ of the transitions between bands is already over 1 at 0.3 eV, the lowest energy that is looked at, so no onset is given. A clear window, in which it stays under 1 just above the plasmon, is looked for only where the plasmon lies under 5 eV.", "At 633 nm, depending on the polarisation, it reflects 57% across c and 59% along c, a contrast of 3 points by the unrounded values.", "The absorption of a small sphere of it in water has no strong, clear peak between 0.5 and 5 eV, but rises to 55 μm² per μm³ by 5 eV. The sphere's plasmon needs ε₁ near −3.5 and a small ε₂.", "From 4.23 eV to 4.43 eV, ε₁ is negative for one polarisation and positive for another, and that is the widest of several such stretches. But to count as hyperbolic it has to be larger in size than ε₂ in both, and no such range is 0.05 eV wide. Within that stretch it comes nearest at 4.32 eV, where ε is −2.9 + 17i across c and 1.1 + 15i along c."]}, "run_times": {"this_property": ["r²SCAN single point with independent-particle optics (12 atoms, 288 k-points, 232 bands, k·p interpolation between the k-points): 7.5 min on 4 vCPUs (Intel Xeon)."]}}